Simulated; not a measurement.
{"material": "Ag(001) on Ni₂B(112) (CuAl₂ structure)", "family": "metal films on borides", "design": {"metal": "Ag(001)", "substrate": "Ni2B(112)"}, "interface": "Ag(001) on Ni₂B(112) (CuAl₂ structure)", "metal_structure": "fcc", "model": "A clean film on a clean face, at 0 K. It is strained to a common cell with at least six of its atoms to a layer, and never to a smaller one or a multiple of that, even where the two lattices match, so it usually meets the face at many different sites. The work of adhesion is the work to part them, or twice the metal's surface energy if that is less. The contact angle follows from it by the Young–Dupré equation.", "method": "r²SCAN+rVV10 with PAW at 450 eV, in the DFT code. The learned potential PET-MAD searched for the face's reconstruction and the film's placing, and DFT relaxed the lowest that it found, with the ceramic's lower half held and the film's outer layers rigid. There is no dipole correction. Each material's crystal and surface energy, and an insulator's band edges, were calculated once beforehand, and aren't among this design's timed runs.", "check_against_measurements": {"summary": "The work of adhesion was compared with published wetting, mostly read at second hand (Samsonov 1973, Passerone 2006 and 2007, and others). Nearly all is of liquid drops, whose works were divided by 0.78, the median ratio of the liquids' measured tensions to the calculated surface energies. On 18 pairs, changes were 1.21 J/m² off, against 1.36 for predicting none. All 18 were calculated to wet fully, though 13 were measured at over 90°, perhaps on oxidised faces. Each value is then twice the metal's surface energy, whatever the substrate. With one disputed pair, Cu on TiB₂, the method is no better than predicting no change. The height is unchecked. Those pairs are all on TiB₂, ZrB₂ and HfB₂, so the other borides are unchecked, as are films of Sb, Bi and compounds.", "properties": {"work of adhesion": {"bar": "missed, with an error in a change of 1.21 J/m² where at most 0.45 was allowed, and 55% of signs right where 80% were needed", "least_change_taken_as_resolved": "1.3 J/m²"}}}, "work_of_adhesion_J_per_m2": 2.58, "work_to_part_J_per_m2": 2.58, "work_to_part_before_sides_relax_J_per_m2": 2.91, "work_to_part_by_PET_MAD_J_per_m2": 1.96, "given_back_as_sides_relax_J_per_m2": {"film": 0.29, "ceramic": 0.04}, "contact_angle_degrees": 6, "metal_surface_energy_J_per_m2": 1.29, "ceramic_surface_energy_mean_of_both_faces_J_per_m2": 2.88, "first_layer_above_highest_ceramic_atom_angstrom": 1.63, "first_layer_to_nearest_ceramic_atom": {"Ag–Ni": {"least_angstrom": 2.43, "mean_angstrom": 2.6, "film_atoms": 10, "film_atoms_near_the_least": 10, "near_means_within_angstrom": 0.35}, "Ag–B": {"least_angstrom": 2.29, "mean_angstrom": 2.69, "film_atoms": 10, "film_atoms_near_the_least": 6, "near_means_within_angstrom": 0.35}}, "in_the_top_angstrom_of_a_cell_of_the_bare_face": "3 Ni and 2 B", "area_angstrom2": 84.8, "film_principal_strains": [0.0336, -0.0122], "angle_as_laid_between_film_shortest_in_plane_bond_and_face_shortest_repeat_degrees": 13.7, "k_mesh": [3, 3, 1], "crystals": ["Ni₂B is indexed in I4/mcm, with a = 4.919 Å, c = 4.199 Å, as DFT relaxed it. It started from the Crystallography Open Database's entry 1511265, which PET-MAD relaxed first."], "structure_relaxed_by_PET_MAD": {"cell_angstrom": [[-6.957, 4.063, 0.0], [-6.957, -8.126, 0.0], [0.0, 0.0, 27.169]], "elements": ["Ni", "Ni", "Ni", "Ni", "Ni", "Ni", "B", "B", "B", "Ni", "Ni", "Ni", "B", "B", "B", "Ni", "Ni", "Ni", "Ni", "Ni", "Ni", "Ni", "Ni", "Ni", "Ni", "Ni", "Ni", "B", "B", "B", "B", "B", "B", "Ni", "Ni", "Ni", "Ni", "Ni", "Ni", "Ni", "Ni", "Ni", "Ni", "Ni", "Ni", "B", "B", "B", "B", "B", "B", "Ni", "Ni", "Ni", "Ni", "Ni", "Ni", "Ni", "Ni", "Ni", "Ni", "Ni", "Ni", "B", "B", "B", "B", "B", "B", "Ni", "Ni", "Ni", "Ni", "Ni", "Ni", "Ni", "Ni", "Ni", "B", "B", "B", "Ni", "Ni", "Ni", "B", "B", "B", "Ni", "Ni", "Ni", "Ag", "Ag", "Ag", "Ag", "Ag", "Ag", "Ag", "Ag", "Ag", "Ag", "Ag", "Ag", "Ag", "Ag", "Ag", "Ag", "Ag", "Ag", "Ag", "Ag", "Ag", "Ag", "Ag", "Ag", "Ag", "Ag", "Ag", "Ag", "Ag", "Ag", "Ag", "Ag", "Ag", "Ag", "Ag", "Ag", "Ag", "Ag", "Ag", "Ag"], "positions_angstrom": [[-8.696, -3.377, 5.5], [-1.74, 0.686, 5.5], [-8.696, 0.686, 5.5], [-4.0, -4.5, 6.013], [-10.957, -4.5, 6.013], [-4.0, -0.437, 6.013], [-10.349, -2.422, 6.047], [-3.392, 1.641, 6.047], [-3.392, -2.422, 6.047], [-6.436, -4.5, 6.013], [-6.436, 3.626, 6.013], [-6.436, -0.437, 6.013], [-7.044, -2.422, 6.047], [-7.044, -6.485, 6.047], [-7.044, 1.641, 6.047], [-8.696, -1.335, 6.594], [-8.696, -5.398, 6.594], [-1.74, -1.335, 6.594], [-12.175, -2.424, 6.922], [-5.218, 1.639, 6.922], [-5.218, -2.424, 6.922], [-7.523, -3.39, 7.808], [-7.523, -7.452, 7.808], [-7.523, 0.673, 7.808], [-9.87, -3.39, 7.808], [-2.913, 0.673, 7.808], [-2.913, -3.39, 7.808], [-6.936, -1.365, 7.744], [-6.936, -5.427, 7.744], [-6.936, 2.698, 7.744], [-10.457, -1.364, 7.745], [-10.457, -5.427, 7.745], [-3.5, -1.364, 7.745], [-5.218, -4.402, 8.351], [-12.174, -4.402, 8.351], [-5.218, -0.339, 8.351], [-8.696, -1.292, 8.962], [-8.696, -5.355, 8.962], [-1.739, -1.292, 8.962], [-11.001, -2.297, 9.569], [-4.044, 1.766, 9.569], [-4.044, -2.297, 9.569], [-6.39, -6.36, 9.569], [-6.39, 1.766, 9.569], [-6.39, -2.297, 9.569], [-10.435, -0.265, 9.569], [-10.435, -4.328, 9.569], [-3.478, -0.265, 9.569], [-6.956, -0.265, 9.569], [-6.956, -4.328, 9.569], [-6.956, 3.798, 9.569], [-8.688, -3.303, 10.183], [-1.74, 0.763, 10.176], [-8.703, 0.76, 10.158], [-5.218, -4.231, 10.801], [-12.173, -4.239, 10.786], [-5.213, -0.197, 10.787], [-7.52, -1.214, 11.347], [-7.506, -5.259, 11.367], [-7.536, 2.87, 11.332], [-9.873, -1.192, 11.356], [-9.863, -5.266, 11.34], [-2.928, -1.214, 11.366], [-6.917, -3.215, 11.45], [-6.934, -7.285, 11.432], [-6.945, 0.847, 11.369], [-10.451, -3.212, 11.408], [-3.498, 0.834, 11.412], [-3.52, -3.219, 11.432], [-12.173, -2.169, 12.161], [-5.204, 1.898, 12.148], [-5.21, -2.174, 12.247], [-8.681, -3.206, 12.565], [-1.735, 0.761, 12.57], [-8.711, 0.822, 12.524], [-3.992, -4.176, 13.226], [-10.946, -4.145, 13.168], [-4.029, -0.093, 13.189], [-10.338, -2.119, 13.148], [-3.422, 1.874, 13.09], [-3.401, -2.158, 13.176], [-6.465, -4.17, 13.255], [-13.368, -4.205, 13.181], [-6.434, -0.05, 13.121], [-7.011, -2.14, 13.162], [-7.048, -6.254, 13.134], [-7.026, 1.904, 13.059], [-8.619, -1.15, 13.741], [-8.742, -5.291, 13.626], [-1.721, -1.264, 13.765], [-13.581, 5.676, 15.303], [-10.353, 3.526, 15.641], [-9.42, 0.752, 15.368], [-13.238, 2.782, 15.376], [-12.173, 0.259, 15.559], [-12.196, -2.375, 14.858], [-16.469, 1.078, 15.22], [-14.727, -0.898, 15.844], [-7.605, 4.428, 15.498], [-10.772, 6.43, 15.378], [-5.634, 3.364, 17.423], [-9.169, 5.372, 17.603], [-8.398, 2.535, 17.514], [-12.016, 4.623, 17.524], [-11.189, 1.75, 17.64], [-10.456, -1.183, 17.378], [-14.752, 3.806, 17.509], [-14.008, 1.044, 17.61], [-13.148, -2.012, 17.638], [-16.818, 0.038, 17.659], [-13.643, 5.584, 19.631], [-10.165, 3.552, 19.631], [-9.47, 0.708, 19.631], [-12.948, 2.74, 19.631], [-12.252, -0.104, 19.631], [-11.556, -2.948, 19.631], [-15.73, 1.927, 19.631], [-15.035, -0.917, 19.631], [-7.383, 4.365, 19.631], [-10.861, 6.396, 19.631], [-5.643, 3.349, 21.669], [-9.122, 5.38, 21.669], [-8.426, 2.536, 21.669], [-11.904, 4.568, 21.669], [-11.209, 1.724, 21.669], [-10.513, -1.12, 21.669], [-14.687, 3.755, 21.669], [-13.991, 0.911, 21.669], [-13.296, -1.933, 21.669], [-16.774, 0.099, 21.669]]}, "structure_relaxed_by_DFT": {"cell_angstrom": [[-6.957, 4.063, 0.0], [-6.957, -8.126, 0.0], [0.0, 0.0, 27.169]], "elements": ["Ni", "Ni", "Ni", "Ni", "Ni", "Ni", "B", "B", "B", "Ni", "Ni", "Ni", "B", "B", "B", "Ni", "Ni", "Ni", "Ni", "Ni", "Ni", "Ni", "Ni", "Ni", "Ni", "Ni", "Ni", "B", "B", "B", "B", "B", "B", "Ni", "Ni", "Ni", "Ni", "Ni", "Ni", "Ni", "Ni", "Ni", "Ni", "Ni", "Ni", "B", "B", "B", "B", "B", "B", "Ni", "Ni", "Ni", "Ni", "Ni", "Ni", "Ni", "Ni", "Ni", "Ni", "Ni", "Ni", "B", "B", "B", "B", "B", "B", "Ni", "Ni", "Ni", "Ni", "Ni", "Ni", "Ni", "Ni", "Ni", "B", "B", "B", "Ni", "Ni", "Ni", "B", "B", "B", "Ni", "Ni", "Ni", "Ag", "Ag", "Ag", "Ag", "Ag", "Ag", "Ag", "Ag", "Ag", "Ag", "Ag", "Ag", "Ag", "Ag", "Ag", "Ag", "Ag", "Ag", "Ag", "Ag", "Ag", "Ag", "Ag", "Ag", "Ag", "Ag", "Ag", "Ag", "Ag", "Ag", "Ag", "Ag", "Ag", "Ag", "Ag", "Ag", "Ag", "Ag", "Ag", "Ag"], "positions_angstrom": [[-8.696, -3.377, 5.5], [-1.74, 0.686, 5.5], [-8.696, 0.686, 5.5], [-4.0, -4.5, 6.013], [-10.957, -4.5, 6.013], [-4.0, -0.437, 6.013], [-10.349, -2.422, 6.047], [-3.392, 1.641, 6.047], [-3.392, -2.422, 6.047], [-6.436, -4.5, 6.013], [-6.436, 3.626, 6.013], [-6.436, -0.437, 6.013], [-7.044, -2.422, 6.047], [-7.044, -6.485, 6.047], [-7.044, 1.641, 6.047], [-8.696, -1.335, 6.594], [-8.696, -5.398, 6.594], [-1.74, -1.335, 6.594], [-12.175, -2.424, 6.922], [-5.218, 1.639, 6.922], [-5.218, -2.424, 6.922], [-7.523, -3.39, 7.808], [-7.523, -7.452, 7.808], [-7.523, 0.673, 7.808], [-9.87, -3.39, 7.808], [-2.913, 0.673, 7.808], [-2.913, -3.39, 7.808], [-6.936, -1.365, 7.744], [-6.936, -5.427, 7.744], [-6.936, 2.698, 7.744], [-10.457, -1.364, 7.745], [-10.457, -5.427, 7.745], [-3.5, -1.364, 7.745], [-5.218, -4.402, 8.351], [-12.174, -4.402, 8.351], [-5.218, -0.339, 8.351], [-8.696, -1.292, 8.962], [-8.696, -5.355, 8.962], [-1.739, -1.292, 8.962], [-11.001, -2.297, 9.569], [-4.044, 1.766, 9.569], [-4.044, -2.297, 9.569], [-6.39, -6.36, 9.569], [-6.39, 1.766, 9.569], [-6.39, -2.297, 9.569], [-10.435, -0.265, 9.569], [-10.435, -4.328, 9.569], [-3.478, -0.265, 9.569], [-6.956, -0.265, 9.569], [-6.956, -4.328, 9.569], [-6.956, 3.798, 9.569], [-8.69, -3.308, 10.178], [-1.742, 0.761, 10.174], [-8.703, 0.756, 10.158], [-5.221, -4.245, 10.791], [-12.173, -4.255, 10.774], [-5.217, -0.219, 10.773], [-7.524, -1.222, 11.334], [-7.515, -5.265, 11.351], [-7.54, 2.858, 11.318], [-9.867, -1.198, 11.34], [-9.866, -5.27, 11.324], [-2.925, -1.222, 11.354], [-6.925, -3.232, 11.424], [-6.945, -7.304, 11.394], [-6.952, 0.824, 11.349], [-10.45, -3.224, 11.393], [-3.492, 0.813, 11.378], [-3.51, -3.238, 11.402], [-12.181, -2.181, 12.132], [-5.21, 1.878, 12.11], [-5.215, -2.192, 12.217], [-8.682, -3.23, 12.547], [-1.74, 0.744, 12.554], [-8.711, 0.798, 12.515], [-4.008, -4.188, 13.188], [-10.968, -4.169, 13.143], [-4.043, -0.105, 13.151], [-10.346, -2.133, 13.084], [-3.429, 1.859, 13.04], [-3.406, -2.173, 13.124], [-6.464, -4.185, 13.228], [-13.367, -4.217, 13.142], [-6.42, -0.062, 13.101], [-7.015, -2.152, 13.112], [-7.05, -6.265, 13.093], [-7.03, 1.888, 13.012], [-8.621, -1.181, 13.703], [-8.754, -5.314, 13.582], [-1.727, -1.279, 13.712], [-13.586, 5.678, 15.251], [-10.35, 3.515, 15.571], [-9.423, 0.735, 15.304], [-13.214, 2.754, 15.322], [-12.168, 0.218, 15.51], [-12.204, -2.41, 14.819], [-16.486, 1.049, 15.153], [-14.726, -0.9, 15.771], [-7.629, 4.434, 15.41], [-10.78, 6.395, 15.325], [-5.653, 3.371, 17.317], [-9.168, 5.37, 17.502], [-8.403, 2.531, 17.42], [-12.006, 4.621, 17.428], [-11.193, 1.75, 17.538], [-10.434, -1.187, 17.29], [-14.732, 3.814, 17.41], [-14.021, 1.052, 17.503], [-13.142, -2.001, 17.537], [-16.829, 0.025, 17.562], [-13.643, 5.59, 19.482], [-10.165, 3.559, 19.482], [-9.469, 0.715, 19.482], [-12.948, 2.746, 19.482], [-12.252, -0.098, 19.482], [-11.556, -2.942, 19.482], [-15.73, 1.934, 19.482], [-15.035, -0.91, 19.482], [-7.382, 4.371, 19.482], [-10.861, 6.403, 19.482], [-5.643, 3.356, 21.519], [-9.122, 5.387, 21.519], [-8.426, 2.543, 21.519], [-11.904, 4.574, 21.519], [-11.208, 1.73, 21.519], [-10.513, -1.114, 21.519], [-14.687, 3.762, 21.519], [-13.991, 0.918, 21.519], [-13.295, -1.926, 21.519], [-16.774, 0.105, 21.519]]}, "run_times": ["search of a film's placings with PET-MAD (130 atoms): 111 s on 16 vCPUs (AMD EPYC).", "r²SCAN+rVV10 relaxation of a slab, 5 runs (40 to 130 atoms): 74 to 918 s each on 16 vCPUs (AMD EPYC, Intel Xeon)."]}